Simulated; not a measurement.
{"formula": "Cu2ZrSb2O4Se2", "space_group": "I4/mmm", "property": "lattice thermal conductivity", "of": {"temperature_K": 300}, "method": {"name": "harmonic phonons by finite displacements in r²SCAN", "program": "Our DFT code for the forces and phonopy 4.13 for the interpolation, with our own scripts for the force constants and sums", "known_error": "In our tests of r²SCAN, 11 of 136 crystals with a measured structure had an imaginary mode, and in 7 crystals whose lowest mode was at 20i to 73i cm⁻¹, VASP's lay within 9 cm⁻¹ of it."}, "notes": ["The electrons are smeared by 0.15 eV, which weakens any anomaly that comes from the Fermi surface.", "In a metal an imaginary mode can depend on the functional: in our test on a compound without moments, one of about 70i cm⁻¹ in r²SCAN was a real 75 in PBEsol.", "The k-points can move a metal's low modes far: in our tests a denser mesh raised one by half in one metal, and made a large imaginary one real in another.", "Wavevectors q are in the reciprocal axes of the conventional cell.", "The values leave out spin–orbit coupling.", "The remaining notes are on the crystal's structure and ground state.", "r²SCAN puts Cu's and Ag's filled d levels too high, so such a compound's gap is typically 0.8 to 1.5 eV too narrow, and can close."], "caution": "Some of these results are doubtful; see the notes after them.", "values": {"conductivity_W_per_m_K": null}, "structure": {"cell": {"a": 3.713, "c": 23.578}, "sites": [["Cu", "4d", 0, 0.5, 0.25], ["Zr", "2a", 0, 0, 0], ["Sb", "4e", 0, 0, 0.3941], ["O", "8g", 0, 0.5, 0.0534], ["Se", "4e", 0, 0, 0.1795]], "relaxed_in": "r²SCAN", "starting_structure": "a calculated one from the Alexandria database"}, "ground_state": {"method": "r²SCAN", "program": "our DFT code", "energy_above_hull_meV_per_atom": 101, "magnetic_order": "none"}, "notes_on_the_results": {"notes": ["No conductivity was calculated, since the Boltzmann equation needs every phonon to be real.", "The imaginary modes weren't calculated again with more k-points, although too few can make one where the bands are steep.", "There are imaginary modes at 4 of the 4 wavevectors that were calculated. The lowest calculated mode is 137i cm⁻¹ at q = (1/2, 1/2, 0). It has 100% of its kinetic energy on O, and moves the atoms mostly perpendicular to c. O moves furthest. So the crystal, as calculated, would distort at 0 K, unless zero-point motion prevents it. Heat can make such a structure stable, which harmonic phonons can't show."]}, "run_times": {"this_property": ["Our DFT code, r²SCAN single point (11 atoms, 392 k-points): 27 s on 4 vCPUs (Intel Xeon).", "Our DFT code, r²SCAN single point, 32 runs: from 24 s (11 atoms, 392 k-points) to 99 s (22 atoms, 196 k-points) on 16 vCPUs, summing to 30 min.", "phonopy, phonon spectrum and thermal properties from given force constants (11 atoms): 2 s on 4 vCPUs (Intel Xeon).", "phonopy, phonon density of states from given force constants (11 atoms): 1 s on 4 vCPUs (Intel Xeon).", "Together these used 8.0 vCPU-hours."]}}